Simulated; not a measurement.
{"formula": "NbInSb", "space_group": "Fddd", "property": "relaxed structure and formation energy", "method": {"name": "r²SCAN", "program": "dft", "known_error": "On compounds other than oxides and halides in our tests, it missed measured formation enthalpies by 0.06 eV per atom and volumes by 1.6% on average. Its competing phases and elements may have used any of our builds. Put on one zero, their energies agreed within 0.13 meV per atom in nine of ten, but about one magnetic run in fifty ended in another state."}, "notes": ["A learned potential took the relaxation's first steps, and DFT finished it. No distortion of lower symmetry was looked for, except any that an order of spins or orbitals brings, so the crystal may be unstable against one.", "The values with spin–orbit coupling rest on a further run, with no atom moved. All the others leave it out.", "The hull is built from a list of measured and predicted phases of these elements, in the same method. Most of those were relaxed by a learned potential and then loosely by DFT, which in a few left the potential's cell as it was.", "In our tests the cohesive energies of 22 transition metals missed by 0.4 eV per atom on average, and a compound carries its elements' errors in proportion.", "The states at the Fermi level are averaged over about 0.1 eV.", "The formation energy is relative to bcc Nb, tetragonal In and rhombohedral Sb.", "Our list of phases has no other structure of this formula, so none was compared."], "values": {"formation_energy_eV_per_atom": -0.167, "energy_above_hull_meV_per_atom": 112, "cohesive_energy_eV_per_atom": 3.96, "band_gap_eV": 0.0, "states_at_fermi_level_per_eV_per_atom": 0.48, "unenhanced_sommerfeld_coefficient_mJ_per_K2_per_mol_of_atoms": 1.14, "density_g_per_cm3": 8.12, "volume_Å3_per_atom": 22.47, "magnetic_order": "none", "formation_energy_with_spin_orbit_eV_per_atom": -0.168, "band_gap_with_spin_orbit_eV": 0.0, "states_at_fermi_level_with_spin_orbit_per_eV_per_atom": 0.48, "dimensions_of_bonding": 3, "is_polar": false, "nearest_neighbours_Å": {"Nb–Nb": 2.83, "Nb–Sb": 2.92, "Nb–In": 2.93}, "neighbours": {"Nb": "2 Nb at 2.83 Å, 4 Sb (2 at 2.92 and 2 at 2.99 Å) and 4 In (2 at 2.93 and 2 at 3.00 Å)", "In": "4 Nb (2 at 2.93 and 2 at 3.00 Å), 3 In (2 at 3.22 and 1 at 3.26 Å) and 6 Sb (4 at 3.52 and 2 at 3.66 Å)", "Sb": "4 Nb (2 at 2.92 and 2 at 2.99 Å), 3 Sb (1 at 2.99 and 2 at 3.46 Å) and 6 In (4 at 3.52 and 2 at 3.66 Å)"}, "lowest_mixture_of_other_formulas": [{"formula": "InSb", "space_group": "F-43m", "share_of_atoms": 0.471, "formation_energy_eV_per_atom": -0.249, "structure_is_from": "the Materials Project"}, {"formula": "Nb3Sb", "space_group": "Pm-3n", "share_of_atoms": 0.392, "formation_energy_eV_per_atom": -0.364, "structure_is_from": "the Materials Project"}, {"formula": "Nb2In5", "space_group": "P4/mbm", "share_of_atoms": 0.137, "formation_energy_eV_per_atom": -0.135, "structure_is_by_analogy": true}], "energy_above_that_mixture_meV_per_atom": 112}, "structure": {"origin_choice": 2, "cell": {"a": 5.466, "b": 9.928, "c": 19.872}, "sites": [["Nb", "16g", 0.125, 0.125, 0.2515], ["In", "16f", 0.125, 0.289, 0.125], ["Sb", "16g", 0.125, 0.125, 0.5498]], "relaxed_in": "r²SCAN", "before_relaxation": {"source": "a calculated one from the Alexandria database", "space_group": "Fddd", "origin_choice": 2, "cell": {"a": 5.506, "b": 9.942, "c": 19.926}, "sites": [["Nb", "16g", 0.125, 0.125, 0.2514], ["In", "16f", 0.125, 0.2906, 0.125], ["Sb", "16g", 0.125, 0.125, 0.5492]]}}, "notes_on_the_results": {"notes": ["No lower state came from starting with parallel or opposed spins."]}, "run_times": {"relaxation_and_ground_state": ["The learned potential PET-MAD, first guess at the structure, which DFT may not use (12 atoms): 15 s on 4 vCPUs (Intel Xeon).", "r²SCAN single point, 3 runs (12 atoms): from 26 s (48 k-points, spin-polarised) to 57 s (320 k-points) on 4 vCPUs (Intel Xeon), summing to 1.9 min.", "r²SCAN single point, 8 runs (spin-polarised, light settings): from 12 s (12 atoms, 160 k-points) to 53 s (24 atoms, 80 k-points) on 16 vCPUs (Intel Xeon), summing to 3.4 min.", "r²SCAN relaxation (12 atoms, 160 k-points, 6 steps): 12 s on 16 vCPUs (Intel Xeon).", "r²SCAN single point with band energies (12 atoms, 160 k-points, bands at 147 k-points): 20 s on 16 vCPUs (Intel Xeon).", "r²SCAN single point with density of states (12 atoms, 81 k-points, 648-point k-mesh for the density of states): 20 s on 16 vCPUs (Intel Xeon).", "r²SCAN+SOC single point with density of states (12 atoms, 81 k-points, 648-point k-mesh for the density of states): 68 s on 16 vCPUs (Intel Xeon).", "Together these used 95 vCPU-minutes."]}}